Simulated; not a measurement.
{"formula": "La4AuGe3", "space_group": "Pmm2", "property": "relaxed structure and formation energy", "method": {"name": "r²SCAN", "program": "dft", "known_error": "On alloys and other crystals with few anions or none in our tests, it missed measured formation enthalpies by 0.05 eV per atom and volumes by 1.5% on average. Its competing phases and elements may have used any of our builds. Put on one zero, their energies agreed within 0.13 meV per atom in nine of ten, but about one magnetic run in fifty ended in another state."}, "notes": ["A learned potential took the relaxation's first steps, and DFT finished it. No distortion of lower symmetry was looked for, except any that an order of spins or orbitals brings, so the crystal may be unstable against one.", "The values with spin–orbit coupling rest on a further run, with no atom moved and the spins started along c. All the others leave it out.", "The hull is built from a list of measured and predicted phases of these elements, in the same method. Most of those were relaxed by a learned potential and then loosely by DFT, which in a few left the potential's cell as it was.", "In our tests the cohesive energies of 22 transition metals missed by 0.4 eV per atom on average, and a compound carries its elements' errors in proportion.", "The states at the Fermi level are averaged over about 0.1 eV.", "A label such as La1 counts that element's sites, in the structure's order.", "The formation energy is relative to double hcp La, fcc Au and diamond Ge.", "Our list of phases has no other structure of this formula, so none was compared.", "r²SCAN can give a metal moments that are too large, or that the real one lacks, and can choose the wrong order."], "caution": "Some of these results are doubtful; see the notes after them.", "structure": {"cell": {"a": 4.298, "b": 4.442, "c": 11.536}, "sites": [["La", "1a", 0, 0, 0], ["La", "1b", 0, 0.5, 0.4952], ["La", "1c", 0.5, 0, 0.2769], ["La", "1d", 0.5, 0.5, 0.7731], ["Au", "1a", 0, 0, 0.7169], ["Ge", "1b", 0, 0.5, 0.214], ["Ge", "1c", 0.5, 0, 0.5595], ["Ge", "1d", 0.5, 0.5, 0.0594]], "relaxed_in": "r²SCAN", "before_relaxation": {"source": "a calculated one from the Alexandria database", "space_group": "Pmm2", "cell": {"a": 4.306, "b": 4.464, "c": 11.502}, "sites": [["La", "1a", 0, 0, 0], ["La", "1b", 0, 0.5, 0.4966], ["La", "1c", 0.5, 0, 0.2746], ["La", "1d", 0.5, 0.5, 0.7729], ["Au", "1a", 0, 0, 0.7146], ["Ge", "1b", 0, 0.5, 0.2159], ["Ge", "1c", 0.5, 0, 0.5547], ["Ge", "1d", 0.5, 0.5, 0.0582]]}}, "values": {"formation_energy_eV_per_atom": -0.905, "energy_above_hull_meV_per_atom": 66, "cohesive_energy_eV_per_atom": 4.75, "band_gap_eV": 0.0, "states_at_fermi_level_per_eV_per_atom": 0.51, "unenhanced_sommerfeld_coefficient_mJ_per_K2_per_mol_of_atoms": 1.21, "density_g_per_cm3": 7.32, "volume_Å3_per_atom": 27.53, "magnetic_order": "ferromagnetic", "kind_of_order_is_decided_in_this_method": false, "net_moment_μB_per_formula_unit": 0.55, "formation_energy_with_spin_orbit_eV_per_atom": -0.914, "band_gap_with_spin_orbit_eV": 0.0, "states_at_fermi_level_with_spin_orbit_per_eV_per_atom": 0.53, "dimensions_of_bonding": 3, "is_polar": true, "nearest_neighbours_Å": {"Ge–Ge": 2.79, "Au–Ge": 2.81, "La–Au": 3.16, "La–Ge": 3.17}, "neighbours": {"La1": "6 Ge (4 at 3.17 and 2 at 3.32 Å), 1 Au at 3.27 Å and 6 La (2 at 3.85 and 4 at 4.05 Å)", "La2": "5 Ge (4 at 3.18 and 1 at 3.24 Å), 2 Au at 3.39 Å and 6 La (2 at 3.86 and 4 at 3.99 Å)", "La3": "7 Ge (4 at 3.17, 1 at 3.26 and 2 at 3.35 Å) and 6 La (2 at 3.85 and 4 at 3.99 Å)", "La4": "4 Au at 3.16 Å, 3 Ge (1 at 3.30 and 2 at 3.32 Å) and 6 La (2 at 3.86 and 4 at 4.05 Å)", "Au": "2 Ge at 2.81 Å (100° apart) and 7 La (4 at 3.16, 1 at 3.27 and 2 at 3.39 Å)", "Ge1 and Ge3": "2 Ge at 2.79 Å (101° apart) and 7 La at 3.17 to 3.35 Å", "Ge2": "2 Au at 2.81 Å (100° apart) and 7 La (4 at 3.18, 1 at 3.26 and 2 at 3.32 Å)"}, "lowest_mixture_of_other_formulas": [{"formula": "La4Ge3", "space_group": "I-43d", "share_of_atoms": 0.656, "formation_energy_eV_per_atom": -0.974, "structure_is_by_analogy": true}, {"formula": "LaAuGe", "space_group": "P6_3mc", "share_of_atoms": 0.281, "formation_energy_eV_per_atom": -0.977, "structure_is_from": "the Materials Project"}, {"formula": "LaAu", "space_group": "Cmcm", "share_of_atoms": 0.062, "formation_energy_eV_per_atom": -0.9, "structure_is_from": "the Materials Project"}], "energy_above_that_mixture_meV_per_atom": 66}, "notes_on_the_results": {"notes": ["The relaxed crystal is itself among the listed phases, one from Alexandria.", "The magnetic order is undecided, since a rougher run with opposed spins, which are slight within the atomic spheres, ended near or below parallel spins and wasn't followed up."]}, "run_times": {"relaxation_and_ground_state": ["The learned potential PET-MAD, first guess at the structure, which DFT may not use (8 atoms): 9 s on 4 vCPUs (Intel Xeon).", "r²SCAN single point, 8 runs (8 atoms): from 20 s (168 k-points, light settings) to 61 s (168 k-points, spin-polarised, light settings) on 4 vCPUs (AMD EPYC), summing to 5.9 min.", "r²SCAN single point, 5 runs (spin-polarised): from 34 s (16 atoms, 72 k-points, light settings) to 74 s (16 atoms, 84 k-points, light settings) on 16 vCPUs (AMD EPYC), summing to 4.6 min.", "r²SCAN relaxation, 2 runs (8 atoms, 196 k-points, 6 steps): 22 s and 37 s (spin-polarised) on 16 vCPUs (AMD EPYC).", "r²SCAN single point with band energies (8 atoms, 384 k-points, bands at 186 k-points, spin-polarised): 58 s on 16 vCPUs (AMD EPYC).", "r²SCAN single point with density of states (8 atoms, 96 k-points, 768-point k-mesh for the density of states, spin-polarised): 41 s on 16 vCPUs (AMD EPYC).", "r²SCAN+SOC single point with density of states (8 atoms, 96 k-points, 768-point k-mesh for the density of states): 95 s on 16 vCPUs (AMD EPYC).", "Together these used 2.7 vCPU-hours."]}}